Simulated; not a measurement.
{"formula": "Mg4HfAg5", "space_group": "P4/mmm", "property": "magnetic moments under pressure", "method": {"name": "r²SCAN, from cells of slightly less and more volume with the shape and atoms relaxed, at 0 K", "program": "dft", "known_error": "In our tests of r²SCAN on three strongly magnetic metals, the net moment's fall with pressure was within 12% of the measured one in two of them, but three times too small in YFe₂, and in 29 crystals whose d ln m/d ln V was 1 or more, another meta-GGA found no magnetic order in half, and typically differed by a factor of two in the rest."}, "notes": ["The values leave out spin–orbit coupling.", "The remaining notes are on the crystal's structure and ground state.", "r²SCAN can give a metal moments that are too large, or that the real one lacks, and can choose the wrong order."], "caution": "The crystal's structure or ground state is in some doubt; see the notes after the results.", "structure": {"cell": {"a": 3.241, "c": 17.418}, "sites": [["Mg", "2g", 0, 0, 0.2059], ["Mg", "2g", 0, 0, 0.4024], ["Hf", "1a", 0, 0, 0], ["Ag", "1d", 0.5, 0.5, 0.5], ["Ag", "2h", 0.5, 0.5, 0.1085], ["Ag", "2h", 0.5, 0.5, 0.3047]], "relaxed_in": "r²SCAN", "starting_structure": "a calculated one from the Alexandria database"}, "values": {"log_moment_slope_with_log_volume": 0.09, "hydrostatic_bulk_modulus_GPa": 77.9}, "ground_state": {"method": "r²SCAN", "program": "dft", "energy_above_hull_meV_per_atom": 43, "magnetic_order": "ferromagnetic", "kind_of_order_is_decided_in_this_method": false}, "notes_on_the_results": {"notes": ["With 2% less and more volume (steps of 0.02 in ln V), and the shape and atoms relaxed, in the same magnetic order, the pressure changes by +1.63 and −1.48 GPa, which is a bulk modulus of 77.9 GPa. Each 1% of volume changes a by 0.33% and c by 0.33%.", "The integral of the spin density's size, which is 0.07 μB per atom, changes by −0.24% when squeezed and by +0.12% when stretched, so d ln m/d ln V is 0.09. The net moment changes by −0.003 and +0.003 μB per formula unit.", "The remaining notes are on the crystal's structure and ground state.", "The magnetic order is undecided, since the lowest states are too close to rank with confidence."]}, "run_times": {"this_property": ["r²SCAN relaxation in a fixed cell, 7 runs (10 atoms, 484 k-points, spin-polarised): from 27 s (2 steps) to 42 s (3 steps) on 16 vCPUs (Intel Xeon), summing to 3.8 min."]}}